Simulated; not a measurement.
{"formula": "PdF3", "space_group": "R-3c", "property": "band gap", "method": {"name": "HSE06, without phonons or spin–orbit coupling", "program": "dft"}, "notes": ["HSE06 exaggerates a metal's splitting of the spins, and can make a half-metal of one that really has no such gap, or no moments.", "The calculation keeps the crystal's symmetry, so it could miss a gap that needs orbitals or charges to order, or atoms to pair.", "Spin–orbit coupling, which is left out, can open a gap in a partly filled 4d or 5d shell.", "The remaining notes are on the crystal's structure and ground state.", "A real form can lie above another if it is made at high pressure or temperature. DFT can also misrank two forms, as r²SCAN puts rutile above anatase, and hcp Co above bcc.", "Without a U, r²SCAN can turn an insulating oxide or halide with moments into a metal.", "r²SCAN can give a metal moments that are too large, or that the real one lacks, and can choose the wrong order."], "caution": "Some of these results are doubtful; see the notes after them.", "values": {"band_gap_eV": 0.0, "gap_of_one_spin_eV": 3.22, "sizes_of_the_largest_moments_within_atomic_spheres_μB": {"Pd": 0.75}}, "measured": ["Measured on PdF3 (R-3): ordered moment 1.75 μB (powder, for Pd, neutron diffraction)."], "structure": {"cell": {"a": 5.032, "c": 14.111}, "sites": [["Pd", "6b", 0, 0, 0], ["F", "18e", 0.3508, 0, 0.25]], "relaxed_in": "r²SCAN", "starting_structure": "a calculated one from the Materials Project"}, "ground_state": {"method": "r²SCAN", "program": "dft", "energy_above_hull_meV_per_atom": 20, "band_gap_eV": 0.0, "magnetic_order": "ferromagnetic"}, "notes_on_the_results": {"notes": ["The valence and conduction bands overlap, by at least 0.19 eV.", "It is a half-metal in HSE06: the minority spin has a gap of 3.22 eV, with the Fermi level about 2.1 eV above the gap's lower edge.", "In r²SCAN it is a half-metal too.", "The remaining notes are on the crystal's structure and ground state.", "The crystal lies 20 meV per atom above another structure of this formula, one from our own calculations in space group R-3.", "The Pd ions lie on a symmetry axis and, by a rough count from the net moment, may have their d level partly filled, and no run started from a Jahn–Teller distortion that alternates from ion to ion. So r²SCAN could have missed a gap that needs such a distortion, or an order of the orbitals or charges."], "on_the_method": {"known_error": "In our tests HSE06 and r²SCAN disagreed on which magnets are half-metals, as on Co₂MnSi and Co₂FeSi, and we have no test of one spin's gap against measurement."}}, "run_times": {"this_property": ["HSE06 single point with band energies, 2 runs (8 atoms, 196 k-points, bands at 11 k-points, spin-polarised): 2.9 to 4.1 min each on 16 vCPUs.", "PBEsol+U single point, 6 runs (8 atoms, 25 k-points, spin-polarised): 2 to 27 s each on 4 vCPUs, summing to 44 s.", "PBEsol+U search for the lowest filling of the orbitals (8 atoms, 25 k-points, spin-polarised, light settings): 35 s on 4 vCPUs (Intel Xeon).", "Together these used 2.0 vCPU-hours."]}}